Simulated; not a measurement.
{"formula": "MnGaTaO6", "space_group": "P4_2nm", "property": "band gap", "method": {"name": "HSE06, without phonons or spin–orbit coupling, but for the values that name the coupling", "program": "dft", "known_error": "In our tests on 44 magnetic insulators of 3d metals, HSE06 missed the measured gap, mostly an edge of absorption, by 0.7 eV on average, and was usually too wide."}, "notes": ["Whether the gap is direct is judged in the zone of the magnetic cell, which is twice as large as the crystal's primitive cell and folds its bands.", "Excitations within a partly filled d shell can absorb light far below this gap.", "That is with the moments along c, and is only an estimate, since a magnet's band edges may be other states in the two methods.", "The remaining notes are on the crystal's structure and ground state.", "r²SCAN+U can choose the wrong magnetic order, or give one to a crystal that really has none."], "values": {"band_gap_eV": 2.56, "gap_type": "direct", "least_direct_gap_eV": 2.56, "band_gap_with_spin_orbit_eV": 2.56, "sizes_of_the_largest_moments_within_atomic_spheres_μB": {"Mn": 2.64}}, "structure": {"cell": {"a": 4.565, "c": 8.905}, "sites": [["Mn", "2a", 0, 0, 0], ["Ga", "2a", 0, 0, 0.3319], ["Ta", "2a", 0, 0, 0.6653], ["O", "4c", 0.1912, 0.1912, 0.1617], ["O", "4c", 0.1933, 0.1933, 0.8374], ["O", "4c", 0.2044, 0.2044, 0.5012]], "relaxed_in": "r²SCAN+U (U = 1.7 eV on Mn)", "starting_structure": "a calculated one from the Alexandria database"}, "ground_state": {"method": "r²SCAN+U", "program": "dft", "energy_above_hull_meV_per_atom": 26, "band_gap_eV": 1.45, "band_gap_with_spin_orbit_eV": 1.45, "magnetic_order": "antiferromagnetic"}, "notes_on_the_results": {"notes": ["Spin–orbit coupling doesn't change the gap in r²SCAN+U on this structure, and so is taken not to change HSE06's."]}, "run_times": {"this_property": ["HSE06 single point with band energies (36 atoms, 32 k-points, bands at 1 k-point, spin-polarised): 97 s on 32 vCPUs (AMD EPYC)."]}}